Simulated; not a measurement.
{"material": "amorphous HfO₂ on InSb", "family": "amorphous insulators on silicon, germanium and other cubic channels", "design": {"channel": "InSb", "host": "Hf", "guest": null, "share": 0.2, "nitrogen": 0}, "what": "one periodic stack of amorphous HfO₂ and InSb(001), with two interfaces", "formula": "Hf58In48O128Sb40", "method": "A stack is periodic, with two abrupt interfaces on InSb(001), and has no native oxide, interlayer, hydrogen or fixed charge. Both of the channel's faces end in In. The insulator has just enough extra anions to take the electrons of the faces' cut bonds. The insulator was melted and quenched between the faces by the learned potential PET-MAD, with every mass set to 25 u, under restraints that keep the channel whole, its back bonds free of anions, the anions apart and the film unpolarised. Then r²SCAN relaxed it for up to about eight steps at one k-point, with the channel's inner planes held, and lined up the two sides by the potentials at their atoms. The insulator's edges are medians over 6 cells of the glass alone, which PET-MAD quenched and r²SCAN relaxed. They are from PBE0 with 1/ε∞ of exact exchange, in one snapshot of PET-MAD's zero-point and 300 K vibrations. The channel's edges are HSE06's at r²SCAN's lattice, with the valence edge raised as spin–orbit coupling raises r²SCAN's. The code is our DFT code, but for the channel's lattice and spin–orbit shift and the glass's ε∞, which are VASP's.", "check_against_measurements": {"summary": "This method failed its check, against internal photoemission from one group on 12 channels and photoemission from seven groups on silicon. Between channels, a change in the insulator's conduction edge over the channel's valence edge was 0.68 eV off (root mean square), where 0.5 was allowed and predicting no change gives 0.70. A change of insulator was 0.69 eV off for electrons, against 0.64, and 0.87 for holes, against 0.92. Without silica, both were about twice as far off as predicting no change. Against internal photoemission, the conduction edges of insulators other than silica lay 0.5 eV too low on silicon, on average, and 0.5 eV too high on germanium. Barriers for holes were 0.7 eV too high on average, and Al₂O₃'s and HfO₂'s on silicon 0.9 to 2.3 eV too high. Nine of the alloy channels weren't compared, SiGe among them. The channel's gap, which the barrier for electrons subtracts, is unchecked, as are the density, the permittivity and the bonds.", "properties": {}}, "caveats": ["The potential feels no long-range field, and it sets where the ions near the interface end up, and so the interface's dipole. Melting eight pairs again in r²SCAN moved their mean barriers by up to 0.7 eV, and the standard errors leave that out.", "A stack has a gap if r²SCAN gives it over 0.3 eV at its one k-point. The others are averaged in, and the mean is unsound if they are the majority.", "By our own rule, a cell is partly crystallised if its cations' strongest Bragg peak is over half a perfect crystal's. Glassy ones have 0.15 to 0.4 of it, and some lie between.", "The hybrid's gaps of these glasses can miss those of real films by about 2 eV either way. Silica's is 9.9 eV against a measured 8.9 (Afanas'ev and Stesmans, 2000)."], "caution": "Some of these results are doubtful; see the notes after them.", "this_stack": {"electron_barrier_ev": 2.939, "hole_barrier_ev": 3.275, "r2scan_gap_at_one_k_point_ev": 0.972}, "mean_of_all_stacks": {"electron_barrier_ev": 3.349, "hole_barrier_ev": 2.868, "percent_with_a_gap": 100.0}, "partly_crystallised": false, "strongest_bragg_peak_of_the_cations": 0.246, "mean_atom_of_the_channel_faces": {"bonds_to_insulator_anions": 2.562, "bonds_to_insulator_cations": 0.438, "bonds_along_the_face": 0.0, "share_with_under_four_bonds": 0.0}, "largest_force_left_ev_angstrom": 0.046, "quench_ps": 13.8, "structure_from_learned_potential": {"lattice_angstrom": [[13.113, 0.0, 0.0], [0.0, 13.113, 0.0], [0.0, 0.0, 32.766]], "sites_fractional": [["In", 0.0535, 0.0087, 0.4873], ["In", 0.2614, 0.2545, 0.4834], ["In", 0.0528, 0.5064, 0.5026], ["In", 0.2846, 0.7253, 0.5085], ["In", 0.4538, 0.9715, 0.5112], ["In", 0.7954, 0.2872, 0.5161], ["In", 0.4987, 0.4908, 0.5009], ["In", 0.7137, 0.7219, 0.4853], ["Sb", 0.1217, 0.3749, 0.4428], ["Sb", 0.387, 0.1095, 0.4481], ["Sb", 0.1451, 0.8494, 0.4469], ["Sb", 0.3832, 0.6162, 0.4484], ["Sb", 0.6424, 0.3686, 0.458], ["Sb", 0.8757, 0.122, 0.4608], ["Sb", 0.6042, 0.8824, 0.4514], ["Sb", 0.8838, 0.6166, 0.452], ["In", 0.9874, 0.2398, 0.4011], ["In", 0.2485, 0.9953, 0.3998], ["In", 0.996, 0.7491, 0.4005], ["In", 0.2504, 0.5021, 0.3981], ["In", 0.5103, 0.2517, 0.4037], ["In", 0.7483, 0.0018, 0.4035], ["In", 0.4988, 0.7512, 0.3988], ["In", 0.7521, 0.4988, 0.4023], ["Sb", 0.125, 0.125, 0.3502], ["Sb", 0.375, 0.375, 0.3502], ["Sb", 0.125, 0.625, 0.3502], ["Sb", 0.375, 0.875, 0.3502], ["Sb", 0.625, 0.125, 0.3502], ["Sb", 0.875, 0.375, 0.3502], ["Sb", 0.625, 0.625, 0.3502], ["Sb", 0.875, 0.875, 0.3502], ["In", 0.0, 0.0, 0.3002], ["In", 0.25, 0.25, 0.3002], ["In", 0.0, 0.5, 0.3002], ["In", 0.25, 0.75, 0.3002], ["In", 0.5, 0.0, 0.3002], ["In", 0.75, 0.25, 0.3002], ["In", 0.5, 0.5, 0.3002], ["In", 0.75, 0.75, 0.3002], ["Sb", 0.125, 0.375, 0.2501], ["Sb", 0.375, 0.125, 0.2501], ["Sb", 0.125, 0.875, 0.2501], ["Sb", 0.375, 0.625, 0.2501], ["Sb", 0.625, 0.375, 0.2501], ["Sb", 0.875, 0.125, 0.2501], ["Sb", 0.625, 0.875, 0.2501], ["Sb", 0.875, 0.625, 0.2501], ["In", 0.0, 0.25, 0.2001], ["In", 0.25, 0.0, 0.2001], ["In", 0.0, 0.75, 0.2001], ["In", 0.25, 0.5, 0.2001], ["In", 0.5, 0.25, 0.2001], ["In", 0.75, 0.0, 0.2001], ["In", 0.5, 0.75, 0.2001], ["In", 0.75, 0.5, 0.2001], ["Sb", 0.125, 0.125, 0.1501], ["Sb", 0.375, 0.375, 0.1501], ["Sb", 0.125, 0.625, 0.1501], ["Sb", 0.375, 0.875, 0.1501], ["Sb", 0.625, 0.125, 0.1501], ["Sb", 0.875, 0.375, 0.1501], ["Sb", 0.625, 0.625, 0.1501], ["Sb", 0.875, 0.875, 0.1501], ["In", 0.0021, 0.9934, 0.0962], ["In", 0.2525, 0.2483, 0.103], ["In", 0.9918, 0.5056, 0.1026], ["In", 0.243, 0.7602, 0.0965], ["In", 0.4949, 0.0047, 0.1015], ["In", 0.7594, 0.2435, 0.1001], ["In", 0.4897, 0.5097, 0.1], ["In", 0.7504, 0.7495, 0.0998], ["Sb", 0.1187, 0.372, 0.0609], ["Sb", 0.3674, 0.1252, 0.0518], ["Sb", 0.1322, 0.8868, 0.0383], ["Sb", 0.3789, 0.6439, 0.0462], ["Sb", 0.6278, 0.3821, 0.0566], ["Sb", 0.8781, 0.1235, 0.0462], ["Sb", 0.6298, 0.8906, 0.0534], ["Sb", 0.866, 0.617, 0.0493], ["In", 0.026, 0.2481, 0.0005], ["In", 0.2633, 0.0484, 0.9799], ["In", 0.0151, 0.7211, 0.003], ["In", 0.225, 0.5167, 0.0157], ["In", 0.5245, 0.2355, 0.0117], ["In", 0.7197, 0.0296, 0.9944], ["In", 0.4807, 0.8139, 0.0012], ["In", 0.7054, 0.5247, 0.0006], ["O", 0.3358, 0.8558, 0.6142], ["O", 0.7188, 0.7965, 0.5466], ["O", 0.2725, 0.2266, 0.5493], ["O", 0.3178, 0.7321, 0.6771], ["O", 0.4967, 0.3079, 0.6109], ["O", 0.8338, 0.9537, 0.7715], ["O", 0.9589, 0.5331, 0.7102], ["O", 0.6797, 0.677, 0.9008], ["Hf", 0.6578, 0.6633, 0.5747], ["O", 0.1769, 0.9281, 0.8232], ["O", 0.1096, 0.9804, 0.5491], ["Hf", 0.6343, 0.6969, 0.6751], ["O", 0.8111, 0.0743, 0.8593], ["Hf", 0.0983, 0.4871, 0.9354], ["Hf", 0.1575, 0.1267, 0.56], ["Hf", 0.2435, 0.2771, 0.9336], ["O", 0.3233, 0.5322, 0.7321], ["O", 0.6474, 0.4113, 0.6451], ["O", 0.2731, 0.8755, 0.7521], ["O", 0.564, 0.9986, 0.5587], ["O", 0.1044, 0.5956, 0.981], ["O", 0.9927, 0.3922, 0.9697], ["O", 0.3654, 0.573, 0.8253], ["Hf", 0.5414, 0.6247, 0.9223], ["O", 0.3847, 0.1658, 0.7935], ["Hf", 0.4144, 0.4482, 0.8573], ["O", 0.3488, 0.3439, 0.8946], ["O", 0.9257, 0.7235, 0.7151], ["Hf", 0.2497, 0.592, 0.6777], ["Hf", 0.9105, 0.1139, 0.9081], ["Hf", 0.8984, 0.496, 0.5778], ["O", 0.138, 0.1418, 0.4998], ["Hf", 0.8585, 0.2114, 0.7295], ["Hf", 0.8206, 0.8258, 0.7399], ["O", 0.7016, 0.0092, 0.6171], ["O", 0.2735, 0.0352, 0.5872], ["Hf", 0.0683, 0.7762, 0.8301], ["O", 0.8579, 0.1826, 0.6426], ["O", 0.3782, 0.5683, 0.6373], ["Hf", 0.9004, 0.6274, 0.6657], ["O", 0.3697, 0.9806, 0.6912], ["O", 0.2409, 0.983, 0.9199], ["O", 0.1573, 0.1836, 0.9717], ["Hf", 0.6725, 0.4896, 0.8113], ["Hf", 0.7171, 0.2054, 0.8377], ["O", 0.0926, 0.9206, 0.6992], ["O", 0.5703, 0.5584, 0.7003], ["O", 0.4342, 0.9693, 0.7825], ["Hf", 0.4991, 0.1405, 0.9252], ["O", 0.2907, 0.7654, 0.9121], ["Hf", 0.7012, 0.4537, 0.7038], ["Hf", 0.0717, 0.684, 0.5936], ["Hf", 0.5046, 0.4656, 0.6264], ["O", 0.7379, 0.499, 0.7592], ["O", 0.4457, 0.4681, 0.5673], ["Hf", 0.0706, 0.2705, 0.8551], ["Hf", 0.2834, 0.6527, 0.8743], ["O", 0.6355, 0.1958, 0.6484], ["O", 0.1202, 0.4944, 0.7538], ["O", 0.0387, 0.6302, 0.8085], ["O", 0.2218, 0.7376, 0.8274], ["O", 0.4349, 0.3949, 0.6745], ["O", 0.4247, 0.1459, 0.8711], ["O", 0.9089, 0.2154, 0.9543], ["O", 0.7144, 0.2377, 0.5729], ["O", 0.1802, 0.1546, 0.6382], ["Hf", 0.226, 0.3083, 0.655], ["Hf", 0.5236, 0.2657, 0.7774], ["O", 0.7922, 0.3285, 0.6982], ["O", 0.1626, 0.7515, 0.5489], ["O", 0.1587, 0.241, 0.8036], ["Hf", 0.3811, 0.8831, 0.9157], ["O", 0.3726, 0.9445, 0.8563], ["O", 0.0925, 0.8306, 0.8899], ["O", 0.4975, 0.1926, 0.5456], ["O", 0.3425, 0.2093, 0.6721], ["O", 0.7576, 0.5862, 0.6753], ["O", 0.0605, 0.8027, 0.7697], ["O", 0.9896, 0.1457, 0.7056], ["O", 0.5842, 0.109, 0.9794], ["O", 0.1964, 0.5228, 0.534], ["O", 0.4905, 0.1642, 0.726], ["Hf", 0.2888, 0.5283, 0.5793], ["Hf", 0.9627, 0.5362, 0.8476], ["O", 0.1146, 0.8346, 0.6163], ["O", 0.211, 0.1932, 0.88], ["O", 0.6617, 0.3325, 0.8059], ["Hf", 0.7724, 0.7092, 0.8453], ["O", 0.6701, 0.8966, 0.9517], ["O", 0.9614, 0.0166, 0.6339], ["O", 0.9872, 0.5552, 0.6253], ["O", 0.6337, 0.6529, 0.8213], ["O", 0.5164, 0.987, 0.9087], ["O", 0.7845, 0.843, 0.8863], ["O", 0.8226, 0.7501, 0.7933], ["Hf", 0.0402, 0.6439, 0.7457], ["Hf", 0.0028, 0.8812, 0.6552], ["O", 0.9032, 0.406, 0.5281], ["O", 0.2849, 0.3764, 0.6052], ["O", 0.9677, 0.9092, 0.8412], ["O", 0.527, 0.5104, 0.7856], ["O", 0.7359, 0.3132, 0.8844], ["Hf", 0.2498, 0.4124, 0.7652], ["O", 0.8935, 0.7768, 0.9551], ["Hf", 0.5009, 0.2466, 0.6716], ["O", 0.6289, 0.1299, 0.8838], ["O", 0.8077, 0.5511, 0.8398], ["O", 0.7717, 0.0997, 0.7101], ["O", 0.3793, 0.9227, 0.9753], ["Hf", 0.4844, 0.6609, 0.8045], ["Hf", 0.1325, 0.9394, 0.7554], ["O", 0.1863, 0.4519, 0.6758], ["O", 0.0376, 0.0567, 0.7773], ["O", 0.4672, 0.1098, 0.6289], ["O", 0.5769, 0.5062, 0.956], ["O", 0.9532, 0.4938, 0.9062], ["O", 0.2181, 0.0811, 0.7417], ["Hf", 0.1025, 0.1871, 0.7501], ["O", 0.1905, 0.6091, 0.6177], ["Hf", 0.3742, 0.0734, 0.7448], ["O", 0.9973, 0.9863, 0.9205], ["O", 0.6192, 0.9427, 0.8422], ["O", 0.0646, 0.3102, 0.659], ["O", 0.4235, 0.753, 0.8462], ["O", 0.7911, 0.0439, 0.9359], ["Hf", 0.0146, 0.17, 0.6397], ["O", 0.2242, 0.4181, 0.9631], ["O", 0.8337, 0.1783, 0.7908], ["O", 0.1355, 0.6675, 0.7027], ["Hf", 0.4643, 0.4697, 0.7282], ["Hf", 0.0511, 0.4101, 0.7082], ["Hf", 0.8098, 0.0365, 0.6588], ["Hf", 0.7378, 0.766, 0.9463], ["O", 0.7804, 0.5828, 0.5833], ["O", 0.7598, 0.42, 0.9528], ["O", 0.1152, 0.3458, 0.9053], ["O", 0.9896, 0.307, 0.7461], ["Hf", 0.9075, 0.033, 0.8101], ["O", 0.4877, 0.7616, 0.9399], ["O", 0.3868, 0.3633, 0.5045], ["Hf", 0.5006, 0.034, 0.8368], ["Hf", 0.3265, 0.0699, 0.6421], ["O", 0.2811, 0.3916, 0.8239], ["Hf", 0.68, 0.9802, 0.8957], ["O", 0.5943, 0.1452, 0.8058], ["O", 0.926, 0.2598, 0.8797], ["O", 0.5807, 0.3505, 0.7254], ["O", 0.9988, 0.6007, 0.5495], ["O", 0.3604, 0.1721, 0.9519], ["O", 0.9339, 0.7091, 0.8672], ["Hf", 0.3225, 0.2411, 0.8415], ["Hf", 0.5855, 0.1399, 0.5887], ["O", 0.5443, 0.2858, 0.9434], ["O", 0.0304, 0.1074, 0.861], ["Hf", 0.6323, 0.3879, 0.9187], ["O", 0.033, 0.1898, 0.5811], ["O", 0.0167, 0.4055, 0.8321], ["O", 0.663, 0.6748, 0.9829], ["O", 0.1578, 0.5725, 0.8894], ["O", 0.5674, 0.6107, 0.6198], ["Hf", 0.1272, 0.9848, 0.8794], ["Hf", 0.3883, 0.8286, 0.7098], ["O", 0.4302, 0.7563, 0.7631], ["Hf", 0.6474, 0.8846, 0.5864], ["O", 0.858, 0.9028, 0.6839], ["O", 0.6974, 0.7706, 0.6273], ["O", 0.3567, 0.664, 0.565], ["O", 0.5736, 0.4796, 0.873], ["Hf", 0.4155, 0.7301, 0.6168], ["Hf", 0.8869, 0.3568, 0.9274], ["Hf", 0.9406, 0.846, 0.9021], ["O", 0.3928, 0.3512, 0.7559], ["O", 0.5319, 0.7872, 0.5828], ["O", 0.6892, 0.7759, 0.7208], ["O", 0.9499, 0.7449, 0.6302], ["O", 0.4051, 0.5701, 0.9018], ["Hf", 0.4004, 0.3039, 0.5599], ["O", 0.3294, 0.877, 0.5262], ["O", 0.5047, 0.7817, 0.672], ["Hf", 0.2213, 0.8862, 0.5738], ["O", 0.6132, 0.6146, 0.5202], ["Hf", 0.3285, 0.8517, 0.8113], ["Hf", 0.7529, 0.2941, 0.63], ["O", 0.4684, 0.321, 0.8313], ["O", 0.1906, 0.3047, 0.7248], ["O", 0.8613, 0.3883, 0.616]]}, "structure_after_r2scan": {"lattice_angstrom": [[13.113, 0.0, 0.0], [0.0, 13.113, 0.0], [0.0, 0.0, 32.766]], "sites_fractional": [["In", 0.0548, 0.01, 0.4863], ["In", 0.2644, 0.2544, 0.4816], ["In", 0.0516, 0.507, 0.502], ["In", 0.2873, 0.7238, 0.5083], ["In", 0.4572, 0.9704, 0.51], ["In", 0.8005, 0.2865, 0.5153], ["In", 0.5013, 0.4914, 0.5005], ["In", 0.7162, 0.7217, 0.485], ["Sb", 0.1235, 0.3758, 0.4427], ["Sb", 0.3895, 0.1087, 0.4476], ["Sb", 0.1463, 0.8487, 0.4467], ["Sb", 0.3853, 0.6154, 0.4481], ["Sb", 0.6466, 0.3702, 0.458], ["Sb", 0.8775, 0.1225, 0.4605], ["Sb", 0.6063, 0.881, 0.4512], ["Sb", 0.8868, 0.6189, 0.4523], ["In", 0.9888, 0.2409, 0.4012], ["In", 0.2489, 0.9958, 0.3996], ["In", 0.9971, 0.7508, 0.3999], ["In", 0.2515, 0.5029, 0.398], ["In", 0.5125, 0.2534, 0.4041], ["In", 0.7491, 0.0027, 0.4036], ["In", 0.4994, 0.7514, 0.3985], ["In", 0.7544, 0.5006, 0.4023], ["Sb", 0.125, 0.125, 0.3502], ["Sb", 0.375, 0.375, 0.3502], ["Sb", 0.125, 0.625, 0.3502], ["Sb", 0.375, 0.875, 0.3502], ["Sb", 0.625, 0.125, 0.3502], ["Sb", 0.875, 0.375, 0.3502], ["Sb", 0.625, 0.625, 0.3502], ["Sb", 0.875, 0.875, 0.3502], ["In", 0.0, 0.0, 0.3002], ["In", 0.25, 0.25, 0.3002], ["In", 0.0, 0.5, 0.3002], ["In", 0.25, 0.75, 0.3002], ["In", 0.5, 0.0, 0.3002], ["In", 0.75, 0.25, 0.3002], ["In", 0.5, 0.5, 0.3002], ["In", 0.75, 0.75, 0.3002], ["Sb", 0.125, 0.375, 0.2501], ["Sb", 0.375, 0.125, 0.2501], ["Sb", 0.125, 0.875, 0.2501], ["Sb", 0.375, 0.625, 0.2501], ["Sb", 0.625, 0.375, 0.2501], ["Sb", 0.875, 0.125, 0.2501], ["Sb", 0.625, 0.875, 0.2501], ["Sb", 0.875, 0.625, 0.2501], ["In", 0.0, 0.25, 0.2001], ["In", 0.25, 0.0, 0.2001], ["In", 0.0, 0.75, 0.2001], ["In", 0.25, 0.5, 0.2001], ["In", 0.5, 0.25, 0.2001], ["In", 0.75, 0.0, 0.2001], ["In", 0.5, 0.75, 0.2001], ["In", 0.75, 0.5, 0.2001], ["Sb", 0.125, 0.125, 0.1501], ["Sb", 0.375, 0.375, 0.1501], ["Sb", 0.125, 0.625, 0.1501], ["Sb", 0.375, 0.875, 0.1501], ["Sb", 0.625, 0.125, 0.1501], ["Sb", 0.875, 0.375, 0.1501], ["Sb", 0.625, 0.625, 0.1501], ["Sb", 0.875, 0.875, 0.1501], ["In", 0.0029, 0.9922, 0.0956], ["In", 0.2543, 0.2467, 0.1031], ["In", 0.9942, 0.5025, 0.1019], ["In", 0.2437, 0.7591, 0.0962], ["In", 0.4972, 0.0024, 0.101], ["In", 0.7596, 0.2434, 0.0998], ["In", 0.4921, 0.5075, 0.0998], ["In", 0.7516, 0.7487, 0.0993], ["Sb", 0.1233, 0.3713, 0.0592], ["Sb", 0.3676, 0.1223, 0.0505], ["Sb", 0.1341, 0.886, 0.0371], ["Sb", 0.382, 0.6432, 0.0452], ["Sb", 0.6276, 0.3793, 0.0547], ["Sb", 0.88, 0.1243, 0.0451], ["Sb", 0.6324, 0.889, 0.0516], ["Sb", 0.8674, 0.615, 0.048], ["In", 0.0299, 0.246, 0.9993], ["In", 0.2679, 0.0475, 0.9775], ["In", 0.0175, 0.7192, 0.0025], ["In", 0.2297, 0.5157, 0.014], ["In", 0.5238, 0.232, 0.0096], ["In", 0.7248, 0.0275, 0.9928], ["In", 0.483, 0.811, 0.9996], ["In", 0.7079, 0.5217, 0.9993], ["O", 0.3365, 0.8597, 0.6142], ["O", 0.7198, 0.7957, 0.5456], ["O", 0.2724, 0.2305, 0.5474], ["O", 0.319, 0.7315, 0.6761], ["O", 0.4955, 0.3079, 0.6096], ["O", 0.8418, 0.9538, 0.7692], ["O", 0.9611, 0.5341, 0.7079], ["O", 0.6831, 0.6761, 0.8984], ["Hf", 0.6559, 0.6636, 0.5738], ["O", 0.182, 0.9282, 0.8213], ["O", 0.1122, 0.9812, 0.5475], ["Hf", 0.6342, 0.6944, 0.674], ["O", 0.8164, 0.0745, 0.8574], ["Hf", 0.101, 0.4863, 0.9345], ["Hf", 0.1603, 0.1278, 0.5584], ["Hf", 0.2474, 0.2776, 0.9317], ["O", 0.3207, 0.5262, 0.7306], ["O", 0.6468, 0.4106, 0.6433], ["O", 0.2765, 0.876, 0.7508], ["O", 0.5697, 0.998, 0.5563], ["O", 0.1086, 0.5947, 0.9797], ["O", 0.9995, 0.3894, 0.9675], ["O", 0.3706, 0.573, 0.825], ["Hf", 0.5477, 0.6221, 0.9222], ["O", 0.3872, 0.1634, 0.7923], ["Hf", 0.4195, 0.4482, 0.8571], ["O", 0.3588, 0.3413, 0.8945], ["O", 0.9276, 0.7238, 0.7138], ["Hf", 0.2517, 0.5896, 0.6779], ["Hf", 0.9152, 0.1138, 0.9063], ["Hf", 0.8983, 0.4975, 0.5765], ["O", 0.1426, 0.1408, 0.4977], ["Hf", 0.8601, 0.2132, 0.7281], ["Hf", 0.8226, 0.8256, 0.7381], ["O", 0.7053, 0.0079, 0.616], ["O", 0.2781, 0.0359, 0.5839], ["Hf", 0.0715, 0.7738, 0.8286], ["O", 0.8585, 0.182, 0.6391], ["O", 0.3775, 0.5683, 0.6368], ["Hf", 0.899, 0.6286, 0.6646], ["O", 0.3751, 0.9792, 0.69], ["O", 0.2451, 0.9833, 0.9174], ["O", 0.1603, 0.183, 0.9684], ["Hf", 0.6761, 0.4883, 0.8097], ["Hf", 0.7207, 0.204, 0.8359], ["O", 0.0945, 0.9225, 0.6985], ["O", 0.5666, 0.5546, 0.6979], ["O", 0.4397, 0.9672, 0.7806], ["Hf", 0.5052, 0.1365, 0.9243], ["O", 0.2935, 0.7647, 0.9106], ["Hf", 0.6989, 0.4521, 0.7024], ["Hf", 0.0729, 0.6858, 0.5928], ["Hf", 0.5033, 0.465, 0.6262], ["O", 0.739, 0.4983, 0.7573], ["O", 0.4474, 0.4691, 0.5662], ["Hf", 0.0761, 0.2725, 0.8524], ["Hf", 0.286, 0.6511, 0.8735], ["O", 0.6352, 0.1957, 0.6459], ["O", 0.1227, 0.4894, 0.751], ["O", 0.043, 0.6284, 0.8062], ["O", 0.2255, 0.7362, 0.8263], ["O", 0.4337, 0.3918, 0.674], ["O", 0.4334, 0.1429, 0.8695], ["O", 0.9125, 0.2144, 0.9525], ["O", 0.7153, 0.2379, 0.5708], ["O", 0.1802, 0.1531, 0.634], ["Hf", 0.227, 0.306, 0.6525], ["Hf", 0.5272, 0.264, 0.7759], ["O", 0.7914, 0.3281, 0.6958], ["O", 0.1642, 0.7517, 0.548], ["O", 0.1576, 0.2577, 0.7966], ["Hf", 0.3872, 0.8799, 0.9138], ["O", 0.3772, 0.9433, 0.8544], ["O", 0.0966, 0.83, 0.8878], ["O", 0.4969, 0.191, 0.5442], ["O", 0.3436, 0.2048, 0.6683], ["O", 0.7569, 0.5841, 0.674], ["O", 0.0636, 0.8027, 0.7684], ["O", 0.9897, 0.1452, 0.7027], ["O", 0.5875, 0.1046, 0.9783], ["O", 0.196, 0.5236, 0.5334], ["O", 0.491, 0.1637, 0.7243], ["Hf", 0.2881, 0.5291, 0.579], ["Hf", 0.9681, 0.5366, 0.8467], ["O", 0.116, 0.8374, 0.6147], ["O", 0.216, 0.1957, 0.8763], ["O", 0.666, 0.3304, 0.8035], ["Hf", 0.7763, 0.7066, 0.8434], ["O", 0.6765, 0.8934, 0.9497], ["O", 0.9642, 0.0161, 0.6322], ["O", 0.9852, 0.5552, 0.6244], ["O", 0.6387, 0.6515, 0.819], ["O", 0.523, 0.9838, 0.9063], ["O", 0.7903, 0.8408, 0.8847], ["O", 0.825, 0.7503, 0.7915], ["Hf", 0.042, 0.6422, 0.744], ["Hf", 0.0051, 0.8819, 0.6544], ["O", 0.9063, 0.4075, 0.5264], ["O", 0.2881, 0.3773, 0.6034], ["O", 0.9724, 0.9092, 0.8395], ["O", 0.5298, 0.5095, 0.7842], ["O", 0.7406, 0.3125, 0.882], ["Hf", 0.2446, 0.3985, 0.7662], ["O", 0.8983, 0.7729, 0.9531], ["Hf", 0.5005, 0.2445, 0.6696], ["O", 0.6348, 0.1274, 0.882], ["O", 0.8132, 0.55, 0.8374], ["O", 0.7745, 0.1018, 0.7081], ["O", 0.3844, 0.9225, 0.9727], ["Hf", 0.4885, 0.6606, 0.8037], ["Hf", 0.1358, 0.939, 0.7546], ["O", 0.186, 0.4515, 0.6716], ["O", 0.0417, 0.0589, 0.7752], ["O", 0.47, 0.1051, 0.6265], ["O", 0.5798, 0.5003, 0.9548], ["O", 0.957, 0.4926, 0.905], ["O", 0.2215, 0.081, 0.7397], ["Hf", 0.104, 0.1854, 0.7455], ["O", 0.1902, 0.6099, 0.617], ["Hf", 0.3775, 0.0711, 0.7435], ["O", 0.0014, 0.986, 0.9182], ["O", 0.6264, 0.9403, 0.8399], ["O", 0.0651, 0.3099, 0.6551], ["O", 0.4276, 0.7537, 0.8447], ["O", 0.7959, 0.0433, 0.934], ["Hf", 0.0148, 0.1705, 0.636], ["O", 0.229, 0.4176, 0.9611], ["O", 0.8379, 0.1783, 0.7891], ["O", 0.1385, 0.668, 0.702], ["Hf", 0.461, 0.4671, 0.7281], ["Hf", 0.053, 0.4109, 0.7042], ["Hf", 0.813, 0.0369, 0.6574], ["Hf", 0.7429, 0.763, 0.9441], ["O", 0.7781, 0.5812, 0.5807], ["O", 0.7647, 0.4188, 0.9512], ["O", 0.1227, 0.3482, 0.902], ["O", 0.9911, 0.307, 0.7416], ["Hf", 0.9127, 0.0329, 0.8085], ["O", 0.4914, 0.7606, 0.9378], ["O", 0.3908, 0.3634, 0.5024], ["Hf", 0.507, 0.0302, 0.835], ["Hf", 0.3308, 0.0642, 0.6396], ["O", 0.2867, 0.3896, 0.8246], ["Hf", 0.6861, 0.9775, 0.8939], ["O", 0.5977, 0.1433, 0.8038], ["O", 0.9329, 0.2603, 0.8781], ["O", 0.5807, 0.3498, 0.7244], ["O", 0.999, 0.6033, 0.5488], ["O", 0.3655, 0.1706, 0.9496], ["O", 0.939, 0.7085, 0.865], ["Hf", 0.3352, 0.2395, 0.8415], ["Hf", 0.5877, 0.1389, 0.5864], ["O", 0.5524, 0.2808, 0.9418], ["O", 0.0361, 0.1081, 0.8583], ["Hf", 0.6378, 0.3855, 0.9174], ["O", 0.0314, 0.188, 0.5774], ["O", 0.0182, 0.4062, 0.83], ["O", 0.6617, 0.6705, 0.9784], ["O", 0.1571, 0.5741, 0.8873], ["O", 0.5651, 0.6109, 0.6184], ["Hf", 0.1312, 0.9842, 0.8775], ["Hf", 0.3903, 0.8273, 0.7089], ["O", 0.4315, 0.7525, 0.7616], ["Hf", 0.6501, 0.8843, 0.5856], ["O", 0.8601, 0.9026, 0.6824], ["O", 0.6979, 0.7671, 0.6263], ["O", 0.3579, 0.6647, 0.5647], ["O", 0.579, 0.4789, 0.872], ["Hf", 0.4155, 0.7314, 0.6167], ["Hf", 0.8915, 0.3558, 0.9258], ["Hf", 0.9455, 0.845, 0.9007], ["O", 0.3915, 0.3476, 0.7558], ["O", 0.5319, 0.7901, 0.5828], ["O", 0.6915, 0.775, 0.7188], ["O", 0.9523, 0.7456, 0.6296], ["O", 0.409, 0.5702, 0.9013], ["Hf", 0.4019, 0.3049, 0.5581], ["O", 0.3322, 0.8758, 0.5251], ["O", 0.5056, 0.7802, 0.6709], ["Hf", 0.2231, 0.8876, 0.5723], ["O", 0.6128, 0.6171, 0.5186], ["Hf", 0.3319, 0.8502, 0.81], ["Hf", 0.7529, 0.2938, 0.6284], ["O", 0.4751, 0.3212, 0.8299], ["O", 0.1931, 0.3007, 0.7192], ["O", 0.8606, 0.387, 0.6129]]}, "definitions": "The barrier for holes is the channel's valence edge less the insulator's, and that for electrons is the insulator's conduction edge less the channel's. By our own rule, the glass's valence edge passes over one filled level for every 20 anions, which in oxides usually puts it 0.2 to 0.7 eV under the highest, and with nitrogen can put it further. Its conduction edge passes over up to as many empty levels that are spread over fewer than ten atoms.", "notes_on_the_results": {"caveats": ["The channel has next to no gap in this calculation, and any that the real one has would lower the barrier for electrons."]}, "run_times": ["r²SCAN and HSE06 on the channel's crystal in our DFT code (8 atoms): 59 s on 16 vCPUs (AMD EPYC).", "melt, quench and vibrations of the glass with PET-MAD, 6 runs (99 atoms): 858 to 1,550 s each on 4 vCPUs (AMD EPYC, Intel Xeon).", "r²SCAN relaxation of the glass in our DFT code, 6 runs (99 atoms): 121 to 575 s each on 16 vCPUs (AMD EPYC, Intel Xeon).", "levels of the glass in our DFT code, once with HSE06 and twice with dielectric-dependent PBE0, 6 runs (99 atoms): 457 to 883 s each on 16 vCPUs (AMD EPYC, Intel Xeon).", "melt and quench of the insulator on the channel with PET-MAD, 10 runs (274 atoms): 652 to 1,448 s each on 16 vCPUs (AMD EPYC, Intel Xeon).", "r²SCAN relaxation of the stack in our DFT code, 10 runs (274 atoms): 371 to 1,064 s each on 16 vCPUs (AMD EPYC)."]}